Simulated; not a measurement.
{"formula": "Sr3PtAu2", "space_group": "Cmmm", "property": "orbital make-up of the electronic states", "method": {"name": "r²SCAN, with Löwdin's projections of the states", "program": "our DFT code", "known_error": "In our tests on 61 crystals, our DFT code and VASP agreed within 0.05 eV on a centre and 1 point on a share nine times in ten, but another choice of orbitals often changes a share by 10 to 60% of itself, and typically moves a centre by 0.1 eV, or by 0.3 for an early metal's d and 0.7 for a metal's p."}, "notes": ["Our DFT code projects the states on free atoms' orbitals, made orthogonal by Löwdin's method, and our own script averages over energy, so counts and shares are approximate.", "A shell's centre is the mean energy of the middle 80% of its filled states, over all its element's atoms, and its marks are the means around their 10% and 90% points. Its count includes its share of the bonds, so a formally empty shell has one too.", "Energies are from the Fermi level, and states are counted down to −12 eV. A shell may have gaps between its marks, so its centre is a mean and needn't be a level. Weight in a distant band can pull a mark far out, and the centre too.", "Densities of states are of both spins, and are converged to about 5%, except beside narrow peaks and in dips. Those at the Fermi level are averaged over about 0.1 eV, so beside a steep edge they take in its tail.", "The rest of the states lies in shells that aren't named, such as most elements' outer s, or in no orbital, as between the atoms. Most metals' empty p shells aren't projected on, so their neighbours' counts and shares take in part of that weight.", "The empty d shell of Sr is projected on for the shares, and not for the counts.", "The d shell of Sr is wide enough to take in part of the neighbours' states, so its weight at the Fermi level can be too high.", "These states are calculated without spin–orbit coupling, which would split Au 5d and Pt 5d."], "values": {"filled_shells": {"Pt 5d": {"electrons_per_atom": 9.6, "centre_eV": -2.65, "lower_mark_eV": -3.2, "upper_mark_eV": -2.1}, "Au 5d": {"electrons_per_atom": 9.9, "centre_eV": -4.69, "lower_mark_eV": -5.0, "upper_mark_eV": -4.1}}, "states_at_the_fermi_level_per_eV_per_atom": 0.55, "mean_states_per_eV_per_atom_in_ranges_from_the_fermi_level": {"−1.5 to 0 eV": 0.22, "−0.3 to 0 eV": 0.5, "0 to 0.3 eV": 0.6, "0 to 1.5 eV": 0.58}, "shares_at_the_fermi_level_percent": {"Sr 4d": 64, "Pt 5d": 3, "Au 5d": 2, "the rest": 30}, "states_at_the_fermi_level_per_eV_per_atom_of_its_element": {"Sr 4d": 0.7, "Pt 5d": 0.11, "Au 5d": 0.037}}, "structure": {"cell": {"a": 5.307, "b": 15.916, "c": 7.528}, "sites": [["Sr", "4k", 0, 0, 0.2446], ["Sr", "8n", 0, 0.3301, 0.2402], ["Pt", "4i", 0, 0.1637, 0], ["Au", "2b", 0.5, 0, 0], ["Au", "2c", 0.5, 0, 0.5], ["Au", "4j", 0, 0.1662, 0.5]], "relaxed_in": "r²SCAN", "starting_structure": "a calculated one from the Alexandria database"}, "ground_state": {"method": "r²SCAN", "program": "our DFT code", "energy_above_hull_meV_per_atom": 66, "magnetic_order": "none"}, "notes_on_the_results": {"notes": ["Within 1.5 eV of the Fermi level the density of states, per eV and atom and averaged over about 0.1 eV, is highest (0.67) at +0.60 eV. Within 1.5 eV of the Fermi level it is lowest (0.080) at −1.40 eV."]}, "run_times": {"this_property": ["Our DFT code, r²SCAN single point with density of states, 2 runs (12 atoms, 245 k-points, 1,521-point k-mesh for the density of states): 45 to 63 s each on 16 vCPUs.", "Of these, the runs added for the analysis of the shells (methods run: r²SCAN) used 12 vCPU-minutes.", "Of these, the runs added for the analysis of the Fermi level (methods run: r²SCAN) used 17 vCPU-minutes.", "A calculation may also rest on runs that weren't added for it."]}}